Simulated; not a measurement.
{"material": "monolayer SnSe₂ on NiSi₂(111)", "family": "contacts to monolayer semiconductors", "design": {"channel": "SnSe2", "contact": "NiSi2", "face": null}, "system": "monolayer SnSe₂ on NiSi₂(111)", "channel": "SnSe₂", "contact": "NiSi₂", "contact_structure": "fluorite", "contact_face": "(111)", "method": "One unstrained sheet on a slab of the contact, relaxed in r²SCAN+rVV10 by our DFT code, with 0.1 eV of Gaussian smearing, from a structure that the learned potential PET-MAD had chosen and relaxed. The Fermi level and the electrostatic potential are from r²SCAN+rVV10 single points in our DFT code. The work of separation is from r²SCAN+rVV10 single points on the whole and its two parts, in our DFT code. The free sheet's HSE06 band edges, from our DFT code, with corrections for spin–orbit coupling and the k-mesh from r²SCAN+rVV10 in VASP 6.6.1 (our patched build), are placed by the electrostatic potential at the sheet's innermost atoms. The values are the cells' weighted mean. The sheet can shift the work function even of this contact's underside, so that is taken from a single point on each bare slab, with the contact's atoms left in place, in r²SCAN+rVV10 in our DFT code. The change in the vacuum level is counted from that bare underside too, so it includes any change that the sheet makes by moving the contact's top atoms.", "check_against_measurements": {"summary": "Against published spectra of 18 monolayers on clean conductors (such as those of Bruix et al.), hole barriers were 0.20 eV off (root mean square, and 0.64 at worst), and the change from one channel to another 0.13 eV off, while three monolayer transistors' electron barriers (Xing et al. and Liu et al.) were 0.16 to 0.63 eV under the calculated ones. The change from one contact to another is much less sure: in those spectra it was 0.23 eV off, no better than predicting no change (0.20), and in devices, mostly of thicker flakes that were calculated as one sheet, it was 0.34 eV off against 0.42, a gain that rests on one laboratory's series, with only 5 of 14 large calculated changes measured at half their size or more. One more measured contact gave no result, as its relaxation didn't settle. A later comparison, with one spectrum each of MoSSe, WSSe, PtTe₂, phosphorene, arsenene and PbI₂ (such as that of Sakano et al.), was worse: their hole barriers were 0.38 eV off (0.73 for phosphorene), and a change of channel 0.41 eV, against 0.73 for predicting none. Beyond those, only the dichalcogenides of Mo and W, PtSe₂, InSe and GaSe were compared. The other properties, the metallic compounds and most of the other contacts weren't.", "properties": {"electron barrier": {"bar": "missed, with an error of 0.23 eV in a change of contact in spectra, against 0.20 for predicting no change, though it met the bar in devices and, over all the spectra, for a change of channel", "least_change_taken_as_resolved": "0.45 eV"}, "hole barrier": {"bar": "missed, with an error of 0.23 eV in a change of contact in spectra, against 0.20 for predicting no change, though it met the bar in devices and, over all the spectra, for a change of channel", "least_change_taken_as_resolved": "0.45 eV"}}, "failed": {"a barrier's change between two contacts, against spectra": "an error in a change of 0.23 eV, against a bar of 0.40 and 0.20 for predicting no change, though it beat that against devices"}}, "limits": "This is an ideal, clean and static contact to an undoped sheet, unlike a metal that is evaporated straight onto one. The free sheet's edges are moved rigidly, which leaves out the contact's screening of the gap and the mixing of their states. Barriers read from transistors can be far lower. Only pure Fe, Co and Ni have spin, and no charge density wave is looked for, though a contact's free top layer can relax into one. A thin slab's work function and the change in its vacuum level swing with its thickness, and the sheet can settle differently on each slab. Here the two slabs' changes are 0.07 eV apart (1.4% of the work function).", "caution": "Some of these results are doubtful; see the notes after them.", "definitions": "The electron barrier is the sheet's conduction edge less the Fermi level, and the hole barrier the Fermi level less its valence edge. The spacing is between the two facing planes of atoms. The work of separation parts the two without letting either relax.", "free_sheet": {"structure": "1T", "lattice_A": [3.816, 3.816], "ionisation_energy_eV": 6.482, "electron_affinity_eV": 5.047}, "values": {"electron_barrier_eV": -0.045, "hole_barrier_eV": 1.48, "work_function_of_slab_underside_eV": 4.665, "vacuum_level_change_on_adding_sheet_eV": 0.327, "rigid_work_of_separation_J_per_m2": 0.903, "spacing_between_outer_planes_A": 2.394}, "cells": [{"contact_thickness": "9 planes", "contact_strains": [0.004, 0.004], "area_A2": 12.61, "weight": 0.5, "values": {"electron_barrier_eV": -0.04, "hole_barrier_eV": 1.475, "work_function_of_slab_underside_eV": 4.639, "vacuum_level_change_on_adding_sheet_eV": 0.361, "rigid_work_of_separation_J_per_m2": 0.853, "spacing_between_outer_planes_A": 2.414}, "largest_force_eV_per_A": 0.011, "structure_from_learned_potential": {"cell_A": [[3.816, 0.0, 0.0], [-1.908, 3.305, 0.0], [0.0, 0.0, 27.355]], "symbols": ["Sn", "Se", "Se", "Si", "Ni", "Si", "Si", "Ni", "Si", "Si", "Ni", "Si"], "positions_A": [[1.772, -1.069, 18.802], [1.785, 1.133, 20.355], [3.677, 0.033, 16.997], [0.014, -0.005, 14.692], [0.01, 2.198, 13.868], [1.919, 1.097, 13.215], [0.0, 2.203, 11.6], [1.908, 1.102, 10.833], [0.0, 0.0, 10.065], [1.908, 1.102, 8.468], [0.0, 0.0, 7.756], [0.0, 2.203, 7.0]]}, "structure_after_dft": {"cell_A": [[3.816, 0.0, 0.0], [-1.908, 3.305, 0.0], [0.0, 0.0, 27.355]], "symbols": ["Sn", "Se", "Se", "Si", "Ni", "Si", "Si", "Ni", "Si", "Si", "Ni", "Si"], "positions_A": [[1.818, -1.098, 18.808], [1.822, 1.106, 20.368], [3.724, 0.004, 17.092], [0.001, 0.0, 14.678], [-0.0, 2.203, 13.87], [1.908, 1.102, 13.2], [0.0, 2.203, 11.607], [1.908, 1.102, 10.797], [0.0, 0.0, 10.06], [1.908, 1.102, 8.46], [0.0, 0.0, 7.75], [0.0, 2.203, 7.054]]}}, {"contact_thickness": "12 planes", "contact_strains": [0.004, 0.004], "area_A2": 12.61, "weight": 0.5, "values": {"electron_barrier_eV": -0.05, "hole_barrier_eV": 1.485, "work_function_of_slab_underside_eV": 4.692, "vacuum_level_change_on_adding_sheet_eV": 0.294, "rigid_work_of_separation_J_per_m2": 0.954, "spacing_between_outer_planes_A": 2.374}, "largest_force_eV_per_A": 0.027, "structure_from_learned_potential": {"cell_A": [[3.816, 0.0, 0.0], [-1.908, 3.305, 0.0], [0.0, 0.0, 30.454]], "symbols": ["Sn", "Se", "Se", "Si", "Ni", "Si", "Si", "Ni", "Si", "Si", "Ni", "Si", "Si", "Ni", "Si"], "positions_A": [[1.796, -1.066, 21.9], [1.806, 1.135, 23.454], [3.7, 0.039, 20.096], [0.005, -0.005, 17.791], [0.002, 2.198, 16.962], [1.912, 1.097, 16.31], [0.0, 2.203, 14.7], [1.908, 1.102, 13.915], [0.0, 0.0, 13.175], [1.908, 1.102, 11.596], [0.0, 0.0, 10.851], [0.0, 2.203, 10.055], [3.816, 0.0, 8.475], [0.0, 2.203, 7.76], [1.908, 1.102, 7.0]]}, "structure_after_dft": {"cell_A": [[3.816, 0.0, 0.0], [-1.908, 3.305, 0.0], [0.0, 0.0, 30.454]], "symbols": ["Sn", "Se", "Se", "Si", "Ni", "Si", "Si", "Ni", "Si", "Si", "Ni", "Si", "Si", "Ni", "Si"], "positions_A": [[1.841, -1.087, 21.889], [1.845, 1.114, 23.45], [3.746, 0.017, 20.144], [-0.005, 0.0, 17.77], [-0.005, 2.204, 16.949], [1.904, 1.102, 16.31], [0.0, 2.203, 14.702], [1.908, 1.102, 13.898], [0.0, 0.0, 13.171], [1.908, 1.102, 11.598], [0.0, 0.0, 10.823], [0.0, 2.203, 10.062], [3.816, 0.0, 8.469], [0.0, 2.203, 7.781], [1.908, 1.102, 7.067]]}}], "notes_on_the_results": {"notes": ["in the slab's own method the sheet's conduction edge lies at −0.23 eV from the Fermi level, so with 0.1 eV of smearing electrons enter that band and hold the Fermi level there; the electron barrier uses HSE06's edge with its spin–orbit shift, which lies at +0.19 eV from that one", "some of the sheet's atoms lie about a bond's length from the contact's, so mixed states may lie in its gap"]}, "run_times": ["starting structure from the learned potential PET-MAD, 2 runs (12 to 15 atoms): 20 to 27 s each on 16 vCPUs (AMD EPYC).", "r²SCAN+rVV10 relaxation in our DFT code, 2 runs (12 to 15 atoms): 54 s each on 16 vCPUs (Intel Xeon).", "r²SCAN+rVV10 single point in our DFT code, 2 runs (12 to 15 atoms): 29 to 31 s each on 16 vCPUs (AMD EPYC, Intel Xeon).", "r²SCAN+rVV10 single points on the whole and its two parts in our DFT code, 2 runs (12 to 15 atoms): 25 to 47 s each on 16 vCPUs (AMD EPYC, Intel Xeon).", "single point in r²SCAN+rVV10, in our DFT code, 2 runs (9 to 12 atoms): 18 to 40 s each on 8 vCPUs (AMD EPYC, Intel Xeon)."]}